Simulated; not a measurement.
{"formula": "LaNiRhSbAs", "space_group": "P4/nmm", "property": "Bader charges", "method": {"name": "r²SCAN, with Bader's analysis of the density", "program": "our DFT code", "known_error": "In our tests on over 100 crystals, our DFT code's and VASP's mean charges of an element differed by 0.01 e in the median, and by about 0.3 e at most, in perchlorates, where our DFT code's match a calculation with all the electrons."}, "notes": ["A Bader charge is not an oxidation state: in a salt it's usually smaller, and in an alloy it also counts how the atoms share the space.", "Our own script averages the atoms' charges, and gives any maximum of the density on a bond between two like atoms of a non-metal or metalloid to those atoms.", "Electrons between the atoms, as in an electride, count as an atom's unless the density has a maximum there.", "The values leave out spin–orbit coupling."], "caution": "The crystal's structure or ground state is in some doubt; see the notes after the results.", "structure": {"origin_choice": 2, "cell": {"a": 4.41, "c": 9.949}, "sites": [["La", "2c", 0.25, 0.25, 0.2683], ["Ni", "2c", 0.25, 0.25, 0.598], ["Rh", "2a", 0.75, 0.25, 0], ["Sb", "2c", 0.25, 0.25, 0.8547], ["As", "2b", 0.75, 0.25, 0.5]], "relaxed_in": "r²SCAN", "starting_structure": "a calculated one from the Open Quantum Materials Database"}, "values": {"mean_charges_e": {"La": 1.57, "Ni": -0.2, "Rh": -0.65, "Sb": -0.15, "As": -0.58}, "mean_basin_volumes_Å3": {"La": 21.1, "Ni": 13.6, "Rh": 19.9, "Sb": 22.8, "As": 19.3}}, "ground_state": {"method": "r²SCAN", "program": "our DFT code", "energy_above_hull_meV_per_atom": 0, "magnetic_order": "ferromagnetic", "kind_of_order_is_decided_in_this_method": false}, "notes_on_the_results": {"notes": ["The remaining notes are on the crystal's structure and ground state.", "The magnetic order is undecided, since the lowest states are too close to rank with confidence. DFT often gives a metal weak moments that the real one lacks, so this one's may not be real."]}, "run_times": {"this_property": ["Our DFT code, r²SCAN single point with Bader charges (10 atoms, 512 k-points, spin-polarised): 42 s on 16 vCPUs (AMD EPYC)."]}}